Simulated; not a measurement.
{"formula": "NaCa2GaF8", "space_group": "Cmmm", "property": "band gap", "method": {"name": "HSE06, without phonons or spin–orbit coupling, but for the values that name the coupling", "program": "dft"}, "notes": ["Coordinates of k are in the reciprocal axes of the conventional cell."], "structure": {"cell": {"a": 6.955, "b": 7.047, "c": 6.918}, "sites": [["Na", "2a", 0, 0, 0], ["Ca", "4l", 0, 0.5, 0.2512], ["Ga", "2d", 0, 0, 0.5], ["F", "4g", 0.3074, 0, 0], ["F", "4h", 0.2775, 0, 0.5], ["F", "8n", 0, 0.183, 0.3002]], "relaxed_in": "r²SCAN", "starting_structure": "a calculated one from the Alexandria database"}, "values": {"band_gap_eV": 8.57, "gap_type": "indirect", "valence_top_at": "zone-boundary point k = (0, 1, 0)", "conduction_bottom_at": "Γ", "least_direct_gap_eV": 8.62, "least_direct_gap_at": "Γ", "band_gap_with_spin_orbit_eV": 8.57}, "ground_state": {"method": "r²SCAN", "program": "dft", "energy_above_hull_meV_per_atom": 47, "band_gap_eV": 7.18, "magnetic_order": "none"}, "notes_on_the_results": {"notes": ["Spin–orbit coupling doesn't change the gap in r²SCAN on this structure, and so is taken not to change HSE06's."], "on_the_method": {"known_error": "In our tests on 19 halides to which it gave over 6 eV, HSE06 was 2 eV narrower than the measured gap on average."}}, "run_times": {"this_property": ["HSE06 single point with band energies (12 atoms, 32 k-points, bands at 2 k-points): 17 s on 16 vCPUs (Intel Xeon).", "r²SCAN+SOC single point with band energies (12 atoms, 72 k-points, with a search for the band edges over many further k-points): 18 s on 16 vCPUs (AMD EPYC).", "Together these used 9.3 vCPU-minutes.", "Of these, the runs added for a study of the band edges with spin–orbit coupling (methods run: r²SCAN+SOC) used 4.8 vCPU-minutes.", "A calculation may also rest on runs that weren't added for it."]}}